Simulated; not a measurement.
{"formula": "AgZn2Al6", "space_group": "C2/c", "property": "Bader charges", "method": {"name": "r²SCAN, with Bader's analysis of the density", "program": "our DFT code", "known_error": "In our tests on over 100 crystals, our DFT code's and VASP's mean charges of an element differed by 0.01 e in the median, and by about 0.3 e at most, in perchlorates, where our DFT code's match a calculation with all the electrons."}, "notes": ["Sites are numbered by element in the order of the structure's list, and are given only where an element's atoms differ by 0.05 e or more.", "A Bader charge is not an oxidation state: in a salt it's usually smaller, and in an alloy it also counts how the atoms share the space.", "Our own script averages the atoms' charges, and gives any maximum of the density on a bond between two like atoms of a non-metal or metalloid to those atoms.", "Electrons between the atoms, as in an electride, count as an atom's unless the density has a maximum there."], "values": {"mean_charges_e": {"Ag": -1.3, "Zn": -0.75, "Al": 0.47}, "charges_of_unlike_sites_e": {"Al1": 0.39, "Al2": 0.6, "Al3": 0.41}, "mean_basin_volumes_Å3": {"Ag": 23.6, "Zn": 17.4, "Al": 14.7}}, "structure": {"cell": {"a": 10.129, "b": 11.12, "c": 5.294, "beta": 99.57}, "sites": [["Ag", "4e", 0, 0.0771, 0.25], ["Zn", "8f", 0.1127, 0.4878, 0.4107], ["Al", "8f", 0.0368, 0.2873, 0.0073], ["Al", "8f", 0.173, 0.1017, 0.7586], ["Al", "8f", 0.2456, 0.3339, 0.7152]], "relaxed_in": "r²SCAN", "starting_structure": "a calculated one from the Alexandria database"}, "ground_state": {"method": "r²SCAN", "program": "our DFT code", "energy_above_hull_meV_per_atom": 125, "magnetic_order": "none"}, "run_times": {"this_property": ["Our DFT code, r²SCAN single point with Bader charges (18 atoms, 336 k-points): 35 s on 16 vCPUs (Intel Xeon)."]}}